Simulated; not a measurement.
{"formula": "Sr3V2S8", "space_group": "R-3m", "property": "Bader charges", "method": {"name": "r²SCAN, with Bader's analysis of the density", "program": "our DFT code", "known_error": "In our tests on over 100 crystals, our DFT code's and VASP's mean charges of an element differed by 0.01 e in the median, and by about 0.3 e at most, in perchlorates, where our DFT code's match a calculation with all the electrons."}, "notes": ["A Bader charge is not an oxidation state: in a salt it's usually smaller, and in an alloy it also counts how the atoms share the space.", "Our own script averages the atoms' charges, and gives any maximum of the density on a bond between two like atoms of a non-metal or metalloid to those atoms.", "The remaining notes are on the crystal's structure and ground state.", "The gap in r²SCAN is typically 20 to 30% too narrow, by our tests."], "values": {"mean_charges_e": {"Sr": 1.61, "V": 1.63, "S": -1.01}, "mean_basin_volumes_Å3": {"Sr": 19.8, "V": 9.4, "S": 29.8}}, "structure": {"cell": {"a": 6.613, "c": 25.103}, "sites": [["Sr", "3a", 0, 0, 0], ["Sr", "6c", 0, 0, 0.2068], ["V", "6c", 0, 0, 0.4062], ["S", "6c", 0, 0, 0.3218], ["S", "18h", 0.1597, 0.8403, 0.1039]], "relaxed_in": "r²SCAN", "starting_structure": "a calculated one from the Open Quantum Materials Database"}, "ground_state": {"method": "r²SCAN", "program": "our DFT code", "energy_above_hull_meV_per_atom": 51, "magnetic_order": "none"}, "run_times": {"this_property": ["Our DFT code, r²SCAN single point with Bader charges (13 atoms, 196 k-points): 19 s on 4 vCPUs (AMD EPYC)."]}}